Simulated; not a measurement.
{"formula": "Gd3AlCrS7", "space_group": "P1", "property": "orbital make-up of the electronic states", "method": {"name": "r²SCAN, with Löwdin's projections of the states", "program": "our DFT code", "known_error": "In our tests on 61 crystals, our DFT code and VASP agreed within 0.05 eV on a centre and 1 point on a share nine times in ten, but another choice of orbitals often changes a share by 10 to 60% of itself, and typically moves a centre by 0.1 eV, or by 0.3 for an early metal's d and 0.7 for a metal's p."}, "notes": ["Our DFT code projects the states on free atoms' orbitals, made orthogonal by Löwdin's method, and our own script averages over energy, so counts and shares are approximate.", "A shell's centre is the mean energy of the middle 80% of its filled states, over all its element's atoms, and its marks are the means around their 10% and 90% points. Its count includes its share of the bonds, so a formally empty shell has one too.", "r²SCAN puts Gd's filled 4f states about 3 eV too high, and its empty ones too low.", "The shares of the highest filled and the lowest empty state are means over any states that are degenerate with them. Those within 0.3 eV can differ, since a flatter band nearby can outweigh that state.", "The rest of the states lies in shells that aren't named, such as most elements' outer s, or in no orbital, as between the atoms. Most metals' empty p shells aren't projected on, so their neighbours' counts and shares take in part of that weight.", "The d shell of Gd is wide enough to take in part of the neighbours' states, so its weight in the filled states can be too high.", "These states are calculated without spin–orbit coupling, which would split Gd 4f.", "The remaining notes are on the crystal's structure and ground state.", "r²SCAN can choose the wrong magnetic order, or give one to a crystal that really has none.", "r²SCAN puts the magnetic metals Cr, Fe and Co too low in energy beside many of their compounds, so this crystal's energy above the hull may be too high."], "caution": "The crystal's structure or ground state is in some doubt; see the notes after the results.", "structure": {"cell": {"a": 6.152, "b": 9.715, "c": 9.724, "alpha": 119.65, "beta": 90.39, "gamma": 90.67}, "sites": [["Gd", "1a", 0, 0, 0], ["Gd", "1a", 0.0016, 0.3937, 0.9198], ["Gd", "1a", 0.0043, 0.467, 0.3915], ["Gd", "1a", 0.4991, 0.8487, 0.6201], ["Gd", "1a", 0.5025, 0.7726, 0.1497], ["Gd", "1a", 0.5049, 0.2437, 0.5439], ["Al", "1a", 0.4249, 0.2885, 0.1029], ["Al", "1a", 0.9251, 0.9563, 0.4381], ["Cr", "1a", 0.3257, 0.6232, 0.7759], ["Cr", "1a", 0.8252, 0.6262, 0.774], ["S", "1a", 0.06, 0.7206, 0.012], ["S", "1a", 0.0844, 0.7536, 0.6733], ["S", "1a", 0.102, 0.3841, 0.6348], ["S", "1a", 0.2696, 0.1433, 0.8634], ["S", "1a", 0.2734, 0.1956, 0.2507], ["S", "1a", 0.2749, 0.5281, 0.197], ["S", "1a", 0.2873, 0.9531, 0.4358], ["S", "1a", 0.5611, 0.8621, 0.9115], ["S", "1a", 0.5828, 0.4864, 0.8681], ["S", "1a", 0.602, 0.5213, 0.5353], ["S", "1a", 0.7698, 0.7171, 0.3478], ["S", "1a", 0.7734, 0.0522, 0.2929], ["S", "1a", 0.7751, 0.1006, 0.6777], ["S", "1a", 0.7872, 0.2871, 0.1024]], "relaxed_in": "r²SCAN", "starting_structure": "a calculated one from the Open Quantum Materials Database"}, "values": {"filled_shells": {"Gd 5d": {"electrons_per_atom": 1.8, "centre_eV": null, "lower_mark_eV": null, "upper_mark_eV": -2.6}, "Gd 4f": {"electrons_per_atom": 7.1, "centre_eV": -6.1, "lower_mark_eV": -6.2, "upper_mark_eV": -5.9}, "Al 3p": {"electrons_per_atom": 1.6, "centre_eV": null, "lower_mark_eV": null, "upper_mark_eV": -3.4}, "Cr 3d": {"electrons_per_atom": 4.8, "centre_eV": -2.54, "lower_mark_eV": -5.5, "upper_mark_eV": -0.6}, "S 3p": {"electrons_per_atom": 4.7, "centre_eV": -3.91, "lower_mark_eV": -5.8, "upper_mark_eV": -2.4}}, "shares_within_0.3_eV_of_the_valence_band_top_percent": {"Cr 3d": 57, "S 3p": 26, "Gd 5d": 10, "Gd 4f": 3, "the rest": 5}, "shares_within_0.3_eV_of_the_conduction_band_bottom_percent": {"Cr 3d": 40, "Gd 4f": 23, "Gd 5d": 16, "S 3p": 14, "the rest": 6}, "shares_of_the_highest_filled_state_percent": {"Cr 3d": 51, "S 3p": 31, "Gd 5d": 9, "Gd 4f": 3, "the rest": 5}, "shares_of_the_lowest_empty_state_percent": {"Cr 3d": 54, "S 3p": 15, "Gd 5d": 15, "Gd 4f": 9, "the rest": 6}, "other_spins_edge_below_the_valence_band_top_eV": 0.01, "other_spins_edge_above_the_conduction_band_bottom_eV": 0.01, "top_and_bottom_have_opposite_spins": false}, "ground_state": {"method": "r²SCAN", "program": "our DFT code", "energy_above_hull_meV_per_atom": 4, "magnetic_order": "ferrimagnetic", "kind_of_order_is_decided_in_this_method": false}, "notes_on_the_results": {"notes": ["Part of Gd 5d lies far down, among the s bands, which pull its lower mark down to −13.6 eV, and can pull its centre too, which comes out at −5.21 eV, so neither is given as a value.", "Part of Al 3p lies far down, among the s bands, which pull its lower mark down to −13.8 eV, and can pull its centre too, which comes out at −8.16 eV, so neither is given as a value.", "Energies are from the valence-band top, and states are counted down to −12 eV, or −17 for Gd 5d, Al 3p, Cr 3d and S 3p. A shell may have gaps between its marks, so its centre is a mean and needn't be a level. Weight in a distant band can pull a mark far out, and the centre too.", "The remaining notes are on the crystal's structure and ground state.", "The crystal's relaxation began in space group P6_3 with 24 atoms in the primitive cell, and didn't keep that symmetry.", "The magnetic order is undecided, since the runs disagree on how the lowest states rank.", "Against the structure on which the magnetic orders were first compared, the lowest one's relaxation strains the crystal by up to 1.2% and shifts atoms by up to 0.14 Å.", "Without a U, the gap in r²SCAN of a compound with moments on an open d shell can be several times too narrow."]}, "run_times": {"this_property": ["Our DFT code, r²SCAN single point with density of states (24 atoms, 80 k-points, 441-point k-mesh for the density of states, spin-polarised): 15 min on 16 vCPUs (AMD EPYC)."]}}